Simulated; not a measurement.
{"material": "amorphous SiO₂/largely crystalline HfO₂ with an oxide layer of 75% Sm and 25% P", "family": "dipole layers between amorphous silica and largely crystalline hafnia", "design": {"dopant": "Sm", "codopant": "P", "share": 25}, "added_cations_1e14_per_cm2": {"P": 1.81, "Sm": 5.44}, "method": "Learned potentials made this structure. NEP89 quenched the two films, and PET-MAD relaxed them, and then, with every mass set to 25 u, melted the middle of the stack at 5000 K, held it at 3200 K for 4.5 ps, cooled it to 1400 K in 9 ps and then to 100 K, and relaxed it. r²SCAN in our DFT code at 500 eV (PAW, Γ point, dipole correction) then relaxed it for up to 12 steps, towards 0.12 eV/Å. Atoms tagged 0 stayed where the potentials put them, and those tagged 2 moved as one body. The undoped stacks' and crystalline oxides' values were calculated beforehand in our DFT code, with the same PAW files. A threshold shift is the vacuum step of a blank, which is the same stack with a layer of HfO₂, less this stack's. The learned potential is poor for open 4f shells, so it melted Y in place of Sm, and only the DFT relaxation tells the two apart. There Sm is trivalent, with its 4f electrons held in the core, so their levels are left out of the gap. In trials with P alone, no chain of bonds joined the silica to the hafnia in 3 of 16 cells. The shift of such a cell is that of two separate faces with the oxide between them, and not of a bonded gate stack.", "check_against_measurements": "This method missed its check: for six elements, differences between mean shifts were 0.32 V off, where 0.25 was allowed and predicting no change gives 0.44. That supports a large change's direction, and not its size. The other quantities are unchecked. No measured shift was compared for P. No measured shift was compared for Sm.", "limits": "There is no silicon channel, gate metal or fixed charge, and the layer was put at the interface by hand. The potentials have no explicit long-range electrostatics. PET-MAD's energies favour large dipoles more than r²SCAN's do, so it probably exaggerates differences between layers. The slab's free faces can set its gap. The melt's height is fixed by an assumed volume for each oxide, which the added thickness mostly repeats.", "note": "This is one small glass. Its step scatters from glass to glass by 0.6 to 1.2 V, depending on the layer, so only the mean of many is a prediction. A state's shares are as our DFT code divides it among the atoms, and another division would give other shares.", "caution": "Some of these results are doubtful; see the notes after them.", "zero_of_the_shifts": "The blank only adds HfO₂ to HfO₂, which should shift nothing, yet its vacuum step lies 0.26 ± 0.05 V from that of the stack with no layer, for an unknown cause. So the zero of these shifts is unsure by about that much, and those from the blank were mostly more negative than the measured ones.", "threshold_shift_of_all_cells_V": {"mean": -0.531, "standard_error": 0.08, "cells": 126, "mean_from_the_stack_with_no_layer": -0.278}, "r2SCAN": {"vacuum_step_hafnia_less_silica_eV": -1.144, "slab_gap_eV": 4.154, "highest_filled_state_shares": {"O": 0.94, "Si": 0.01, "Hf": 0.02, "Sm": 0.03, "P": 0.0}, "lowest_empty_state_shares": {"O": 0.39, "Si": 0.0, "Hf": 0.61, "Sm": 0.0, "P": 0.0}, "threshold_shift_V": -0.859, "largest_force_left_eV_per_angstrom": 0.074, "dopants": {"P": {"effective_coordination_number": 3.94, "oxygen_bond_angstrom": 1.546, "share_of_its_oxygens_on_Si": 0.12, "share_of_its_oxygens_on_Hf": 0.62}, "Sm": {"effective_coordination_number": 5.51, "oxygen_bond_angstrom": 2.341, "share_of_its_oxygens_on_Si": 0.31, "share_of_its_oxygens_on_Hf": 0.58}}, "Si_O_Si_bridges": 45, "oxygens_on_one_Si": 6, "O_O_bonds": 0}, "structure_from_the_learned_potentials": {"cell_angstrom": [10.5, 10.5, 30.0], "elements": "O O Si O Si Si Si O O O O Si O O O O O O O Si O Si O Si O Si Si O O Si O Si O O O O O Si O O Si O Si Si O O Si O O O O Si Si O O O Si O Si O O O O O O O O Si O Si Si O Hf O O Hf O Hf O O Hf O Hf O O O O O Hf Hf O O Hf O O O O Hf O O Hf O O O O O O O Hf Hf O O O O Hf O Hf O Hf Hf O O Hf Hf Hf O O Hf O O Hf O Hf O O O O Hf O Hf O O O O O O O Sm Sm P O O O Sm Sm O O O O Sm O O Sm P O O", "tags": "0111000110110110100101010110110110111100010001011111101100011000100111012211111112222121122112112121121111221221212222211222112122222111221121211111111111111111111111", "positions_angstrom": [[1.367, 3.552, 9.069], [0.823, 4.63, 11.227], [6.822, 4.985, 9.586], [4.161, 5.175, 12.116], [2.68, 0.043, 7.274], [1.785, 3.06, 7.573], [7.221, 2.867, 5.958], [4.256, 0.763, 14.746], [8.758, 8.846, 10.9], [1.906, 1.447, 7.506], [6.124, 9.42, 11.351], [4.808, 8.715, 11.956], [5.672, 4.278, 8.661], [2.074, 0.945, 13.189], [1.44, 9.42, 21.292], [3.459, 10.0, 8.62], [4.625, 3.014, 13.504], [0.466, 3.497, 6.648], [2.461, 7.602, 8.6], [1.728, 5.433, 14.419], [6.526, 1.433, 5.557], [3.043, 10.398, 14.006], [8.234, 2.994, 7.31], [7.522, 9.865, 10.653], [9.153, 5.465, 6.58], [5.564, 5.925, 12.024], [8.285, 1.239, 12.994], [6.089, 9.77, 6.791], [7.953, 0.731, 11.446], [4.505, 2.352, 14.985], [8.081, 5.749, 8.898], [10.375, 8.76, 10.792], [0.661, 1.919, 11.148], [5.876, 3.805, 6.171], [0.449, 4.893, 15.264], [0.156, 7.184, 11.009], [6.052, 6.11, 10.503], [1.454, 3.271, 10.666], [10.291, 7.312, 7.893], [7.688, 7.738, 7.368], [4.943, 3.433, 7.481], [9.908, 1.005, 13.334], [8.811, 6.591, 7.701], [9.366, 3.856, 6.428], [3.839, 0.305, 6.126], [3.831, 8.281, 10.74], [5.399, 0.698, 6.523], [2.966, 3.082, 11.262], [9.147, 5.327, 12.321], [6.661, 5.126, 12.928], [3.878, 9.562, 12.912], [0.146, 5.878, 11.979], [7.913, 4.284, 12.237], [5.242, 8.067, 8.581], [7.463, 3.972, 10.692], [2.986, 6.19, 15.082], [3.756, 8.474, 9.152], [8.5, 3.417, 5.038], [6.584, 8.789, 7.958], [7.51, 0.468, 14.158], [1.003, 6.349, 13.252], [1.533, 9.385, 6.977], [3.312, 3.668, 7.271], [7.314, 9.8, 9.007], [3.425, 2.994, 15.919], [0.505, 9.265, 9.37], [5.182, 1.82, 7.713], [0.7, 0.807, 12.341], [8.116, 2.875, 12.985], [3.484, 3.8, 12.63], [1.046, 8.33, 8.156], [0.577, 9.764, 11.85], [8.414, 9.665, 23.427], [4.916, 0.601, 24.954], [6.631, 4.899, 19.417], [1.372, 10.385, 19.5], [3.188, 9.237, 19.301], [4.774, 5.668, 18.793], [5.943, 2.28, 15.865], [4.85, 9.407, 21.305], [9.867, 2.912, 20.755], [10.161, 5.533, 23.146], [1.409, 4.414, 23.431], [3.164, 0.277, 23.143], [3.162, 5.524, 23.137], [8.489, 9.479, 21.278], [10.164, 0.282, 23.135], [8.396, 0.172, 17.337], [10.052, 3.945, 16.706], [6.664, 7.0, 24.528], [1.412, 0.599, 24.956], [1.553, 10.442, 17.508], [4.761, 0.139, 19.522], [1.409, 3.041, 24.906], [3.508, 4.0, 19.115], [0.204, 2.076, 16.407], [4.908, 3.043, 24.909], [8.477, 5.758, 19.243], [3.161, 2.999, 22.949], [6.645, 9.835, 19.476], [6.61, 3.219, 20.607], [8.411, 5.853, 24.962], [4.723, 0.028, 17.536], [8.363, 4.218, 21.315], [3.016, 6.601, 19.262], [2.84, 1.367, 19.598], [10.162, 8.256, 22.949], [6.662, 8.254, 22.945], [6.705, 8.302, 20.859], [10.163, 7.003, 24.534], [4.913, 5.851, 24.951], [1.439, 6.882, 21.251], [10.164, 3.006, 22.948], [8.111, 1.795, 20.435], [3.164, 6.998, 24.524], [3.163, 8.25, 22.94], [10.164, 1.749, 24.529], [6.664, 0.282, 23.138], [6.664, 1.747, 24.533], [3.399, 2.947, 20.814], [6.256, 2.521, 18.389], [8.414, 0.599, 24.955], [1.413, 9.664, 23.427], [3.163, 1.748, 24.534], [10.193, 7.953, 20.867], [4.907, 4.223, 21.346], [8.412, 8.295, 24.901], [3.201, 7.864, 20.828], [4.912, 8.292, 24.899], [8.415, 3.041, 24.903], [4.912, 4.41, 23.43], [6.664, 5.529, 23.139], [8.413, 4.416, 23.433], [1.379, 3.702, 21.11], [5.195, 7.027, 20.373], [8.267, 6.965, 20.882], [1.415, 8.293, 24.9], [4.914, 9.664, 23.427], [5.114, 1.756, 20.712], [8.566, 0.107, 19.318], [1.415, 5.852, 24.957], [8.921, 5.84, 17.074], [6.658, 3.002, 22.952], [10.273, 6.656, 19.335], [10.151, 9.293, 19.299], [2.123, 9.657, 15.087], [9.616, 8.259, 16.454], [5.22, 6.622, 15.341], [1.396, 5.292, 19.505], [6.504, 3.241, 17.053], [7.978, 3.368, 16.73], [5.336, 7.368, 12.76], [4.946, 8.743, 15.433], [2.234, 2.31, 17.454], [10.338, 10.422, 16.103], [2.245, 4.099, 13.589], [9.643, 4.042, 19.091], [4.655, 6.986, 17.36], [1.254, 4.17, 17.681], [3.358, 8.862, 16.892], [5.712, 4.564, 16.932], [7.352, 7.434, 15.781], [6.384, 10.276, 15.928], [8.464, 7.338, 16.824], [10.474, 1.332, 19.67], [7.845, 7.568, 18.258]]}, "structure_after_r2SCAN": {"cell_angstrom": [10.5, 10.5, 30.0], "elements": "O O Si O Si Si Si O O O O Si O O O O O O O Si O Si O Si O Si Si O O Si O Si O O O O O Si O O Si O Si Si O O Si O O O O Si Si O O O Si O Si O O O O O O O O Si O Si Si O Hf O O Hf O Hf O O Hf O Hf O O O O O Hf Hf O O Hf O O O O Hf O O Hf O O O O O O O Hf Hf O O O O Hf O Hf O Hf Hf O O Hf Hf Hf O O Hf O O Hf O Hf O O O O Hf O Hf O O O O O O O Sm Sm P O O O Sm Sm O O O O Sm O O Sm P O O", "tags": "0111000110110110100101010110110110111100010001011111101100011000100111012211111112222121122112112121121111221221212222211222112122222111221121211111111111111111111111", "positions_angstrom": [[1.367, 3.552, 9.069], [0.673, 4.668, 11.204], [6.814, 4.995, 9.584], [4.078, 5.336, 12.135], [2.68, 0.043, 7.274], [1.785, 3.06, 7.573], [7.221, 2.867, 5.958], [4.16, 0.842, 14.642], [8.732, 8.944, 10.933], [1.906, 1.447, 7.506], [6.076, 9.5, 11.318], [4.772, 8.78, 11.924], [5.672, 4.278, 8.661], [2.054, 1.056, 13.081], [1.117, 9.617, 21.158], [3.459, 10.0, 8.62], [4.527, 3.124, 13.424], [0.466, 3.497, 6.648], [2.461, 7.602, 8.6], [1.502, 5.633, 14.428], [6.526, 1.433, 5.557], [2.958, 10.456, 13.922], [8.234, 2.994, 7.31], [7.487, 9.933, 10.649], [9.153, 5.465, 6.58], [5.523, 5.997, 11.995], [8.252, 1.297, 12.979], [6.089, 9.77, 6.791], [7.879, 0.817, 11.435], [4.386, 2.43, 14.888], [8.081, 5.749, 8.898], [10.34, 8.801, 10.78], [0.582, 1.958, 11.085], [5.876, 3.805, 6.171], [0.141, 5.076, 15.108], [0.044, 7.21, 10.924], [6.029, 6.125, 10.478], [1.362, 3.332, 10.664], [10.291, 7.312, 7.893], [7.688, 7.738, 7.368], [4.943, 3.433, 7.481], [9.881, 1.05, 13.269], [8.811, 6.591, 7.701], [9.366, 3.856, 6.428], [3.839, 0.305, 6.126], [3.814, 8.266, 10.729], [5.399, 0.698, 6.523], [2.855, 3.224, 11.297], [9.044, 5.412, 12.33], [6.578, 5.158, 12.911], [3.808, 9.656, 12.808], [0.035, 5.947, 11.94], [7.849, 4.329, 12.244], [5.242, 8.067, 8.581], [7.435, 3.984, 10.698], [2.619, 6.456, 15.253], [3.756, 8.474, 9.152], [8.5, 3.417, 5.038], [6.584, 8.789, 7.958], [7.583, 0.497, 14.191], [0.892, 6.51, 13.172], [1.533, 9.385, 6.977], [3.312, 3.668, 7.271], [7.314, 9.8, 9.007], [3.295, 3.121, 15.763], [0.505, 9.265, 9.37], [5.182, 1.82, 7.713], [0.673, 0.853, 12.278], [8.075, 2.932, 13.011], [3.371, 3.968, 12.641], [1.046, 8.33, 8.156], [0.571, 9.8, 11.821], [8.103, 9.86, 23.283], [4.605, 0.795, 24.81], [6.337, 5.028, 19.307], [1.051, 10.546, 19.334], [2.866, 9.438, 19.187], [4.506, 5.823, 18.729], [5.8, 2.362, 15.767], [4.548, 9.59, 21.156], [9.583, 3.089, 20.62], [9.851, 5.727, 23.001], [1.099, 4.608, 23.287], [2.853, 0.472, 22.998], [2.852, 5.719, 22.992], [8.16, 9.668, 21.142], [9.853, 0.477, 22.99], [8.118, 0.301, 17.258], [9.768, 4.112, 16.576], [6.353, 7.195, 24.383], [1.101, 0.794, 24.811], [1.184, 10.555, 17.351], [4.442, 0.319, 19.364], [1.098, 3.236, 24.761], [3.22, 4.18, 18.996], [-0.122, 2.261, 16.203], [4.598, 3.237, 24.765], [8.18, 5.889, 19.202], [2.851, 3.193, 22.805], [6.333, 10.017, 19.328], [6.3, 3.364, 20.514], [8.1, 6.047, 24.817], [4.364, 0.15, 17.401], [8.082, 4.424, 21.155], [2.746, 6.886, 18.987], [2.526, 1.533, 19.474], [9.852, 8.45, 22.804], [6.352, 8.448, 22.8], [6.402, 8.478, 20.711], [9.853, 7.197, 24.389], [4.602, 6.046, 24.806], [1.174, 7.081, 21.09], [9.853, 3.201, 22.803], [7.822, 1.981, 20.343], [2.853, 7.192, 24.38], [2.852, 8.445, 22.796], [9.854, 1.944, 24.385], [6.354, 0.476, 22.993], [6.353, 1.942, 24.388], [3.093, 3.109, 20.681], [5.958, 2.608, 18.301], [8.104, 0.794, 24.811], [1.102, 9.859, 23.282], [2.853, 1.942, 24.389], [9.891, 8.137, 20.742], [4.591, 4.404, 21.206], [8.102, 8.489, 24.756], [2.91, 8.061, 20.683], [4.602, 8.487, 24.754], [8.104, 3.236, 24.758], [4.602, 4.604, 23.286], [6.353, 5.723, 22.995], [8.103, 4.611, 23.288], [1.083, 3.862, 20.991], [4.87, 7.178, 20.311], [7.958, 7.147, 20.8], [1.104, 8.487, 24.755], [4.604, 9.858, 23.282], [4.801, 1.927, 20.592], [8.27, 0.294, 19.223], [1.104, 6.046, 24.812], [8.547, 5.988, 16.969], [6.347, 3.197, 22.807], [9.936, 6.844, 19.221], [9.832, 9.463, 19.196], [1.931, 9.76, 14.919], [9.41, 8.349, 16.452], [5.039, 6.634, 15.239], [1.124, 5.463, 19.319], [6.265, 3.33, 16.978], [7.745, 3.473, 16.725], [5.348, 7.454, 12.717], [4.592, 8.769, 15.284], [1.976, 2.378, 17.247], [9.946, 10.58, 15.816], [2.18, 4.344, 13.631], [9.405, 4.217, 18.955], [4.637, 7.118, 17.311], [0.996, 4.312, 17.456], [2.943, 8.752, 16.79], [5.472, 4.639, 16.821], [7.096, 7.767, 15.758], [6.137, 10.247, 15.915], [8.196, 7.516, 16.802], [10.176, 1.511, 19.537], [7.56, 7.732, 18.227]]}, "notes_on_the_results": {"known_limit": "Where our DFT code holds a lanthanide's 4f shell in the core, it uses pslibrary's PAW files with an added f projector. That projector was set by agreement with VASP, so a repeat in VASP isn't wholly independent. "}, "run_times": ["melt and quench of 2 cells with the learned potential PET-MAD, 64 runs (166 atoms): 2,978 to 6,451 s each on 4 vCPUs (AMD EPYC, Intel Xeon).", "r²SCAN relaxation in our DFT code, 128 runs (166 atoms): 169 to 1,270 s each on 16 vCPUs (AMD EPYC, Intel Xeon).", "HSE06 single point in our DFT code, 3 runs (166 atoms): 434 to 578 s each on 16 vCPUs (AMD EPYC)."]}